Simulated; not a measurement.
{"formula": "Ca2MnTaO6", "space_group": "P-1", "property": "Bader charges", "method": {"name": "r²SCAN+U (U = 1.7 eV on Mn), with Bader's analysis of the density", "program": "our DFT code", "known_error": "In our tests on over 100 crystals, our DFT code's and VASP's mean charges of an element differed by 0.01 e in the median, and by about 0.3 e at most, in perchlorates, where our DFT code's match a calculation with all the electrons."}, "notes": ["Sites are numbered by element in the order of the structure's list, and are given only where an element's atoms differ by 0.05 e or more.", "A Bader charge is not an oxidation state: in a salt it's usually smaller, and in an alloy it also counts how the atoms share the space.", "Our own script averages the atoms' charges, and gives any maximum of the density on a bond between two like atoms of a non-metal or metalloid to those atoms.", "The values leave out spin–orbit coupling.", "The remaining notes are on the crystal's structure and ground state.", "In our tests on oxides, the gap in r²SCAN with a U missed measured ones by 0.5 eV on average, and was about as often too wide as too narrow.", "r²SCAN+U can choose the wrong magnetic order, or give one to a crystal that really has none."], "caution": "The crystal's structure or ground state is in some doubt; see the notes after the results.", "structure": {"cell": {"a": 5.353, "b": 5.389, "c": 5.55, "alpha": 118.53, "beta": 118.52, "gamma": 90.16}, "sites": [["Ca", "2i", 0.2661, 0.7628, 0.5287], ["Mn", "1a", 0, 0, 0], ["Ta", "1e", 0.5, 0.5, 0], ["O", "2i", 0.1503, 0.2376, 0.8934], ["O", "2i", 0.2997, 0.8091, 0.0065], ["O", "2i", 0.3189, 0.3214, 0.5299]], "relaxed_in": "r²SCAN+U (U = 1.7 eV on Mn)", "starting_structure": "a calculated one from the Alexandria database"}, "values": {"mean_charges_e": {"Ca": 1.61, "Mn": 1.87, "Ta": 2.98, "O": -1.35}, "charges_of_unlike_sites_e": {"O1": -1.33, "O2": -1.33, "O3": -1.38}, "mean_basin_volumes_Å3": {"Ca": 11.8, "Mn": 7.7, "Ta": 8.8, "O": 13.0}}, "ground_state": {"method": "r²SCAN+U", "program": "our DFT code", "energy_above_hull_meV_per_atom": 21, "magnetic_order": "antiferromagnetic"}, "notes_on_the_results": {"notes": ["The remaining notes are on the crystal's structure and ground state.", "The crystal lies 21 meV per atom above another structure of this formula, one built by analogy with a form of Ca₂CrTaO₆, in space group P-1 too but with its atoms arranged differently.", "Another structure of this formula, one from the Materials Project in space group P2_1/m, lies 7 meV per atom below the crystal.", "In rougher runs, whose k-points may differ, another magnetic order lies only 0.2 meV per Mn above the one that is given, and has a gap in r²SCAN+U that is about 0.7 eV narrower."]}, "run_times": {"this_property": ["Our DFT code, r²SCAN+U single point with Bader charges (20 atoms, 196 k-points, spin-polarised): 49 s on 16 vCPUs (AMD EPYC)."]}}